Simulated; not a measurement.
{"formula": "YAuO2", "space_group": "R-3m", "property": "refractive index and optical absorption", "method": {"name": "r²SCAN by independent particles, moved to HSE06's gap, without excitons, local fields, phonons or spin–orbit coupling", "program": "dft", "known_error": "In our tests on 54 crystals with direct gaps over 1.2 eV, it missed the refractive index measured below the gap by 3% on average, while Abbe numbers were about a quarter too high, and absorption near the edge was often only half the measured."}, "notes": ["If p, d or f levels of Au form a band edge, spin–orbit coupling mixes them, which can shrink the spread between polarisations.", "The onsets share the error of HSE06's gap. In our tests on 150 semiconductors to which it gave 1 to 4 eV, HSE06 missed the measured gap by 0.3 eV on average, and was up to about 1 eV too narrow in ionic ones.", "Coordinates of k are in the reciprocal axes of the conventional cell.", "The remaining notes are on the crystal's structure and ground state.", "In our tests on compounds of Rh, Ir, Pd, Pt or Au with oxygen or a halogen, the gap in r²SCAN was typically 30 to 50% narrower than HSE06's, which may itself be too wide.", "With spin–orbit coupling a gap in r²SCAN is usually too narrow, so it needn't be nearer the real one than the gap without."], "caution": "Some of these results are doubtful; see the notes after them.", "values": {"refractive_index_at_long_wavelengths": 2.24, "electronic_permittivity": 5.02, "refractive_index_at_589_nm": 2.35, "refractive_index_at_589_nm_by_polarisation": {"across c": 2.41, "along c": 2.22}, "birefringence_at_long_wavelengths": 0.127, "birefringence_at_589_nm": 0.191, "abbe_number": 14, "onset_of_direct_absorption_at_1_per_μm_eV": 3.61, "onset_above_band_gap_eV": 0.0, "onset_of_direct_absorption_at_10_per_μm_eV": 3.7, "direct_absorption_at_589_nm_per_μm": 0, "efficiency_of_an_ideal_solar_cell_0.5_μm_thick_by_direct_absorption_percent": 0.8}, "structure": {"cell": {"a": 3.556, "c": 18.08}, "sites": [["Y", "3a", 0, 0, 0], ["Au", "3b", 0, 0, 0.5], ["O", "6c", 0, 0, 0.3883]], "relaxed_in": "r²SCAN", "starting_structure": "a calculated one from the Alexandria database"}, "ground_state": {"method": "r²SCAN", "program": "dft", "energy_above_hull_meV_per_atom": 60, "magnetic_order": "none"}, "notes_on_the_results": {"notes": ["Every transition is moved up by 0.60 eV, which makes the least direct gap 3.61 eV, as in HSE06. That is also its band gap.", "The transition across r²SCAN's least direct gap, at the zone-boundary point k = (0.5, 0, 0.5), is allowed: its Kane energy 2|p|²/m is 5.22 eV, as a mean over polarisations (7.6 across c and 0.49 along c).", "Some polarisation reaches 1 per μm at 3.61 eV, and at 3.70 eV all of them do, a spread of 0.08 eV. By axis, it is first reached at 3.61 eV across c and 3.70 eV along c.", "Up to 11 eV, the mean ε₂, smoothed by 0.1 eV, has peaks of 7.9 at 4.8 eV, 4.6 at 7.3 eV, 5.0 at 9.0 eV and 4.1 at 10.8 eV.", "Spin–orbit coupling, which is left out, narrows the least direct gap by 0.28 eV, and may move the onsets by as much."]}, "run_times": {"this_property": ["HSE06 single point with band energies (4 atoms, 81 k-points, bands at 5 k-points): 9 s on 16 vCPUs (AMD EPYC).", "r²SCAN single point with independent-particle optics (4 atoms, 256 k-points, 41 bands, k·p interpolation between the k-points): 21 s on 4 vCPUs (AMD EPYC).", "r²SCAN single point with independent-particle optics (4 atoms, 256 k-points, 1 k-point for the optics, 13 empty bands): 5 s on 4 vCPUs (AMD EPYC).", "Together these used 4.1 vCPU-minutes."]}}